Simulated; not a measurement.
{"material": "amorphous Si₆₅Al₂₁Y₁₄ oxynitride with 23% N", "family": "silicate glasses and oxynitrides", "design": {"base": "Si", "second": "Al", "second_percent": 21, "third": "Y", "third_percent": 14, "fourth": null, "fourth_percent": 0, "nitrogen": 23}, "nominal_atomic_percent": {"Al": 7.96, "N": 14.28, "O": 47.8, "Si": 24.65, "Y": 5.31}, "method": "One cell of this glass, which learned potentials quenched from the melt and DFT then relaxed. One cell's values scatter about the glass's. Springs kept the hot anions from pairing. So fast a quench leaves more disorder than a real glass has, and the composition may really crystallise or unmix. VASP then calculated the cells in r²SCAN+rVV10 at one k-point, without spin. A cell counts as relaxed if no force is over 0.15 eV/Å. A learned potential proposes how the ions follow a strain or a field, and directions in which it slides are pinned. That can leave one cell's modulus a fifth too high. The moduli are Voigt's averages, an upper bound. Neighbours are counted within 1.32 times the cation's usual distance to its three nearest anions, and their means are over the cations. The mean bond length averages each kind of bond's median. The formation energy is from the elements' crystals and molecules, whose runs had their own cutoff and k-meshes, with no correction. The electrons' responses are plain r²SCAN's. The spectrum is of independent electrons on a finer mesh, with the empty bands raised by HSE06's shift. Tauc's line is fitted where α is 30,000 to 200,000 per cm, and no gap is given where it ends well below the cells' lowest transitions. The index is at 633 nm, from ε∞ in a finite field, with that spectrum's dispersion.", "check_against_measurements": {"summary": "Against measurements on dense films and bulk glasses of oxides and oxynitrides, this method's mean error, and its root-mean-square error in a change, were: density 1% low and 5% (45 cases); Young's modulus 18% low and 21% (29 cases); index 1% high and 3% (34 cases); dielectric constant κ 3% low and 37% (76 cases); Tauc gap 13% low and 23% (31 cases, and 1 with no value). Over amorphous materials of all sorts, they were 1% high and 2% for 50 bond lengths, and 1% high and 13% for 53 coordination numbers. No formation energy or thermal conductivity was compared.", "properties": {"density": {"bar": "met", "least_change_taken_as_resolved": "12%"}, "Young's modulus": {"bar": "missed, with an error in a change of 21% (23% among films), against a bar of 11% and 64% for predicting no change", "least_change_taken_as_resolved": "26%"}, "refractive index": {"bar": "missed, with an error in a change of 4.1% among films, against a bar of 3.5% and 19% for predicting no change", "least_change_taken_as_resolved": "7%"}, "dielectric constant κ": {"bar": "missed, with an error in a change of 37% (45% among films), against a bar of 15% and 90% for predicting no change", "least_change_taken_as_resolved": "45%"}, "Tauc gap": {"bar": "missed, with an error in a change of 23%, against a bar of 9% and 39% for predicting no change", "least_change_taken_as_resolved": "26%"}, "mean bond length": {"bar": "missed, with an error in a change of 2.7% among films, against a bar of 2% and 22% for predicting no change", "least_change_taken_as_resolved": "4%"}, "mean coordination number": {"bar": "missed, with an error in a change of 13% (15% among films), against a bar of 10% and 69% for predicting no change", "least_change_taken_as_resolved": "17%"}}}, "atoms_in_the_cell": {"Al": 8, "N": 15, "O": 49, "Si": 26, "Y": 5}, "density_g_per_cm3": 3.221, "youngs_modulus_gpa": 133.655, "mean_coordination": 4.436, "mean_bond_length_angstrom": 1.842, "formation_energy_ev_per_atom": -2.664, "static_dielectric_constant": 8.509, "refractive_index": 1.746, "tauc_gap_ev": 5.381, "bulk_modulus_gpa": 101.189, "shear_modulus_gpa": 52.215, "electronic_dielectric_constant": 2.992, "hse06_gap_between_levels_at_gamma_ev": 5.135, "failures": [], "structure_from_the_learned_potential": {"cubic_cell_side_angstrom": 10.728, "positions_angstrom": {"Al": [[1.159, 10.332, 3.988], [8.896, 9.421, 4.213], [8.268, 3.492, 3.356], [4.602, 1.693, 6.136], [3.156, 4.232, 5.592], [9.342, 2.559, 6.32], [3.045, 4.009, 2.473], [10.359, 7.641, 5.435]], "N": [[1.492, 10.521, 5.868], [5.378, 1.645, 7.903], [5.71, 1.485, 4.653], [4.702, 7.428, 10.263], [6.01, 7.178, 2.117], [5.553, 9.469, 8.533], [8.612, 3.758, 5.075], [0.781, 3.835, 9.205], [5.541, 9.489, 3.755], [0.423, 2.415, 6.697], [9.027, 4.0, 7.582], [9.598, 10.591, 0.078], [2.998, 2.43, 5.698], [8.117, 10.198, 8.524], [4.694, 6.912, 7.445]], "O": [[3.814, 0.279, 9.554], [2.327, 9.445, 8.25], [1.603, 1.261, 8.891], [7.104, 7.647, 8.895], [9.63, 6.204, 6.215], [0.775, 7.984, 6.723], [7.009, 2.501, 2.466], [4.289, 4.859, 9.128], [2.917, 10.051, 3.544], [7.993, 7.994, 3.692], [6.711, 10.049, 6.028], [2.539, 4.939, 4.007], [7.327, 2.746, 9.475], [2.528, 5.182, 6.986], [10.65, 10.001, 8.196], [9.168, 3.849, 10.502], [2.688, 7.424, 4.819], [0.298, 6.507, 4.114], [0.164, 2.315, 0.727], [6.014, 4.909, 0.653], [4.587, 3.435, 3.008], [9.693, 6.767, 9.225], [4.826, 4.738, 5.738], [5.636, 7.215, 4.932], [0.762, 1.414, 4.163], [4.802, 0.885, 2.22], [6.735, 9.122, 0.302], [9.61, 2.503, 2.693], [9.027, 9.06, 5.986], [0.368, 5.092, 0.957], [0.16, 8.39, 1.159], [4.216, 9.113, 1.434], [4.895, 2.816, 10.478], [7.949, 0.043, 3.746], [8.002, 5.121, 2.544], [8.102, 6.648, 0.554], [8.697, 0.943, 6.35], [0.538, 0.213, 2.188], [6.464, 0.708, 10.279], [3.393, 4.792, 0.917], [9.803, 1.663, 8.906], [7.13, 5.778, 6.452], [2.249, 6.595, 9.05], [4.076, 10.724, 6.639], [1.83, 2.821, 2.437], [2.052, 6.832, 2.268], [1.669, 9.95, 10.725], [7.423, 5.279, 9.204], [10.587, 9.047, 4.034]], "Si": [[3.422, 5.86, 8.189], [4.616, 4.414, 10.668], [6.811, 9.956, 9.603], [4.296, 10.157, 2.699], [0.525, 2.382, 8.392], [8.531, 4.976, 6.235], [1.075, 9.521, 7.157], [8.166, 6.654, 9.607], [5.869, 2.037, 9.452], [6.534, 0.031, 4.548], [8.308, 3.955, 9.075], [5.471, 8.206, 0.808], [9.598, 0.041, 9.136], [5.597, 6.061, 6.147], [6.971, 5.859, 1.506], [6.362, 7.923, 3.612], [4.666, 0.11, 8.148], [1.517, 1.576, 5.707], [0.471, 1.988, 2.45], [5.45, 7.78, 8.776], [0.13, 3.816, 0.014], [2.274, 10.643, 9.384], [1.922, 6.478, 3.814], [5.497, 2.142, 3.073], [0.207, 9.968, 0.848], [8.161, 10.235, 6.804]], "Y": [[8.53, 1.824, 0.718], [2.467, 7.514, 0.314], [0.381, 5.743, 7.947], [10.084, 6.586, 2.029], [3.959, 8.841, 5.561]]}}, "structure_relaxed_by_dft": {"cubic_cell_side_angstrom": 10.712, "positions_angstrom": {"Al": [[1.151, 10.311, 3.981], [8.887, 9.401, 4.194], [8.254, 3.482, 3.347], [4.608, 1.705, 6.129], [3.145, 4.219, 5.571], [9.323, 2.554, 6.31], [3.036, 4.013, 2.465], [10.345, 7.626, 5.432]], "N": [[1.483, 10.498, 5.86], [5.379, 1.65, 7.896], [5.704, 1.489, 4.636], [4.684, 7.412, 10.235], [5.972, 7.156, 2.112], [5.547, 9.456, 8.509], [8.586, 3.746, 5.07], [0.798, 3.835, 9.204], [5.534, 9.482, 3.73], [0.421, 2.415, 6.691], [9.009, 3.995, 7.572], [9.57, 10.553, 0.087], [2.998, 2.418, 5.679], [8.108, 10.183, 8.509], [4.687, 6.891, 7.43]], "O": [[3.827, 0.281, 9.555], [2.341, 9.429, 8.246], [1.63, 1.267, 8.847], [7.102, 7.663, 8.897], [9.608, 6.193, 6.2], [0.774, 7.964, 6.723], [7.001, 2.492, 2.448], [4.281, 4.83, 9.099], [2.912, 10.035, 3.55], [7.979, 7.972, 3.679], [6.703, 10.023, 6.007], [2.521, 4.921, 3.999], [7.316, 2.765, 9.484], [2.519, 5.151, 6.967], [10.646, 9.983, 8.195], [9.169, 3.867, 10.491], [2.682, 7.387, 4.865], [0.298, 6.493, 4.107], [0.169, 2.32, 0.735], [5.999, 4.904, 0.634], [4.586, 3.45, 2.989], [9.697, 6.769, 9.22], [4.816, 4.73, 5.71], [5.628, 7.207, 4.914], [0.759, 1.408, 4.16], [4.776, 0.896, 2.207], [6.707, 9.113, 0.32], [9.595, 2.495, 2.694], [9.018, 9.033, 5.972], [0.381, 5.103, 0.982], [0.188, 8.366, 1.16], [4.185, 9.096, 1.429], [4.881, 2.803, 10.476], [7.941, 0.038, 3.728], [7.975, 5.111, 2.541], [8.088, 6.646, 0.561], [8.695, 0.933, 6.337], [0.533, 0.203, 2.193], [6.473, 0.708, 10.26], [3.37, 4.795, 0.902], [9.801, 1.66, 8.919], [7.111, 5.774, 6.447], [2.239, 6.573, 9.02], [4.072, 0.011, 6.624], [1.843, 2.805, 2.433], [2.104, 6.848, 2.293], [1.66, 9.965, 0.001], [7.418, 5.294, 9.19], [10.578, 9.019, 4.028]], "Si": [[3.416, 5.841, 8.162], [4.599, 4.402, 10.645], [6.805, 9.928, 9.591], [4.282, 10.146, 2.682], [0.537, 2.388, 8.388], [8.506, 4.968, 6.224], [1.085, 9.499, 7.157], [8.165, 6.664, 9.6], [5.866, 2.04, 9.447], [6.524, 0.034, 4.532], [8.301, 3.967, 9.07], [5.437, 8.188, 0.803], [9.586, 0.034, 9.13], [5.579, 6.058, 6.131], [6.947, 5.85, 1.505], [6.343, 7.913, 3.592], [4.664, 0.115, 8.134], [1.519, 1.574, 5.704], [0.475, 1.98, 2.455], [5.44, 7.77, 8.757], [0.145, 3.827, 0.025], [2.287, 10.638, 9.377], [1.926, 6.467, 3.824], [5.486, 2.148, 3.057], [0.208, 9.95, 0.85], [8.151, 10.21, 6.795]], "Y": [[8.525, 1.825, 0.703], [2.435, 7.454, 0.309], [0.379, 5.723, 7.924], [10.041, 6.592, 2.038], [3.934, 8.857, 5.532]]}}, "run_times": ["melt and quench on the learned potential PET-MAD-S 1.6 (with VASP's single points, to correct its pressure), 6 runs (100 to 103 atoms): 5,510 to 7,146 s each on 4 vCPUs (AMD EPYC).", "r²SCAN+rVV10 relaxation in VASP, 6 runs (100 to 103 atoms): 310 to 717 s each on 16 vCPUs (AMD EPYC, Intel Xeon).", "r²SCAN response to a field in VASP, 4 runs (100 to 103 atoms): 975 to 1,719 s each on 16 vCPUs (AMD EPYC, Intel Xeon).", "r²SCAN+rVV10 force constants in VASP, 4 runs (100 to 103 atoms): 503 to 834 s each on 16 vCPUs (AMD EPYC, Intel Xeon).", "r²SCAN+rVV10 elastic constants in VASP, 6 runs (100 to 103 atoms): 773 to 2,689 s each on 16 vCPUs (AMD EPYC).", "HSE06 levels in VASP, 4 runs (100 to 103 atoms): 118 to 214 s each on 16 vCPUs (AMD EPYC, Intel Xeon).", "r²SCAN optical spectrum in VASP, 4 runs (100 to 103 atoms): 521 to 819 s each on 16 vCPUs (AMD EPYC)."]}